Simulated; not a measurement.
{"material": "amorphous ZnSnO₃", "defect": "interstitial Li", "method": "These results are calculated by density functional theory, in the hybrid HSE06 unless a key names another functional. The film is modelled by 6 periodic cells, with no surface, which were chosen from 8 for a low energy and a wide gap. First the learned potential PET-MAD-S 1.6 quenched them from the melt at about 60 K/ps, with springs to keep hot anions from pairing. r²SCAN then aged each by keeping whichever of over 100 local disturbances lowered it, and r²SCAN+rVV10 relaxed it to zero stress. Plain r²SCAN then relaxed its atoms once more. Each site is a random hollow of a cell. The film only relaxes about the defect, and isn't melted or annealed with it, so an impurity that was there during growth may be bonded otherwise. The search can move the defect by a bond or more, and to another place at each charge. Our plane-wave PAW DFT code relaxed each charge at fixed volume and spin, first in r²SCAN (500 eV) from distorted starts and from the neighbouring charges' structures, and then in HSE06 (450 eV) from the best of those, at the k-point (¼, ¼, ¼), with Γ too for the band edges. Spin–orbit coupling and zero-point motion are left out. Charged cells have Kumagai and Oba's correction, and vertical levels that of Gake et al., both in our own code, with the film's dielectric constants from perturbation theory in r²SCAN, at Γ in one to three of its cells.", "known_error": "In our tests, mostly on vacancies, H and main-group guests in oxides and nitrides, a site's thermodynamic level in HSE06 moved by 0.05 eV in VASP at the same structures (root mean square), by 0.2 in a cell four times as large, and by 0.2 with 60% more starts, which moved a mean of six sites by 0.1. Most hardly moved, and a few by 1 eV or more. Those starts moved HSE06's vertical levels by 0.4 eV, and formation energies in both HSE06 and r²SCAN by 0.2, apart from two sites in Si₃N₄. Where we compared them, HSE06's gaps of such cells lay from about 1.5 eV under measured ones (SiO₂ and AlN) to about 1 over (Nb₂O₅), so whether a level near an edge is in a real film's gap isn't settled.", "check_against_measurements": "In HSE06, eleven vertical levels in amorphous oxides were 0.9 eV from measured absorption, photoemission and detrapping energies (root mean square), which misses our bar of 0.6, though an absorption also has the attraction that these leave out. The error in a change was 1.2 eV, against 2.1 for predicting none. HSE06's thermodynamic levels in two silicate glasses failed against redox potentials in melts: under 80% of pairs were in order, and changes were worse than predicting none. A melt compensates each charge and these cells don't, and the errors follow the defect's charge, by about 1 eV for each unit.", "definitions": "A level is the Fermi level at which two relaxed charges are equal in energy, whatever barrier lies between them. A vertical level keeps the atoms of its first charge, and has no attraction between electron and hole. Each method's edges are its own highest filled and lowest empty levels of the same cell with nothing added. They can be tail states, and they and the film's own traps can lie on the miscoordinated atoms that a fast quench leaves. U is the level at which a charge gains an electron less that at which it loses one. It is given only at sites where every carrier is on or beside the defect, and the spin on the Li changes in both steps with no bond between anions made or broken, so its mean needn't be the difference of the mean levels. A carrier counts as spread if under about half of it lies in a sphere of 15 atoms' volume. So small a cell can't hold a shallow, hydrogen-like state. A state with no unpaired electron is spin-restricted. Each method has its own state of each charge, which is the lowest that it found, except that one with a spread carrier has to be 0.7 eV lower to count, and one with a carrier trapped elsewhere 0.5 eV. Charges that weren't tried can be lower, as the film itself can trap further carriers. A bond is any contact within 0.45 Å of the covalent radii's sum that no third atom bridges at over 80°. Formation energies have the Fermi level at the method's own valence edge, and exchange atoms with bcc Li. They leave out what the glass itself gained, where undoing the defect shows a gain. If the Li held all the change, its formal valence would be the charge. An atom's spin or share is that in its Voronoi cell.", "charges_tried": ["+1", "0"], "site": "1 of 6", "place_angstrom": [3.14, 8.37, 5.25], "the_host_cells_atoms_by_number_of_bonds_in_r2scan": {"O": {"2": 1, "3": 37, "4": 25}, "Sn": {"4": 1, "5": 3, "6": 17}, "Zn": {"4": 13, "5": 8}}, "structure_before_relaxing_made_from_the_r2scan_host": {"lattice_angstrom": [[10.799, 0.252, 0.291], [0.252, 10.941, -0.074], [0.291, -0.074, 10.643]], "positions_angstrom": {"O1": [6.51, 0.92, 1.59], "O2": [8.51, 8.46, 8.79], "O3": [3.35, 7.03, 10.05], "O4": [1.83, 7.25, 5.17], "O5": [8.7, 5.5, 8.69], "O6": [9.95, 6.02, 1.6], "O7": [6.91, 10.3, 9.82], "O8": [4.83, 1.74, 10.33], "O9": [7.88, 2.51, 9.58], "O10": [3.38, 1.54, 7.78], "O11": [5.25, 3.6, 7.55], "O12": [9.6, 1.03, 5.96], "O13": [0.93, 9.76, 4.57], "O14": [3.6, 4.59, 0.73], "O15": [1.62, 7.01, 1.68], "O16": [9.94, 3.93, 10.55], "O17": [7.92, 3.6, 6.75], "O18": [5.85, 6.64, 6.92], "O19": [7.98, 9.49, 5.99], "O20": [0.37, 5.46, 3.86], "O21": [3.72, 10.07, 10.21], "O22": [7.04, 3.66, 1.33], "O23": [10.04, 3.41, 4.67], "O24": [1.67, 1.72, 10.28], "O25": [6.2, 4.75, 9.78], "O26": [8.6, 6.66, 6.14], "O27": [9.25, 11.02, 8.39], "O28": [8.6, 8.75, 1.28], "O29": [1.96, 3.29, 6.01], "O30": [10.8, 5.48, 7.01], "O31": [9.49, 2.58, 2.19], "O32": [4.8, 1.53, 5.27], "O33": [3.15, 5.47, 6.84], "O34": [3.21, 10.28, 5.42], "O35": [1.3, 3.38, 1.96], "O36": [5.71, 9.14, 1.21], "O37": [1.4, 10.39, 7.95], "O38": [10.59, 8.8, 6.87], "O39": [5.91, 4.59, 4.98], "O40": [3.18, 5.03, 4.1], "O41": [9.2, 10.91, 3.46], "O42": [5.79, 10.15, 3.89], "O43": [6.98, 7.64, 3.64], "O44": [5.98, 7.48, 9.57], "O45": [0.38, 8.91, 0.02], "O46": [1.98, 4.32, 9.0], "O47": [11.11, 6.68, 9.24], "O48": [5.64, 9.64, 7.41], "O49": [2.97, 8.11, 7.64], "O50": [1.06, 10.74, 1.96], "O51": [4.67, 7.82, 4.86], "O52": [1.94, 1.51, 4.16], "O53": [9.42, 0.45, 0.53], "O54": [4.78, 3.0, 2.86], "O55": [8.41, 5.19, 3.49], "O56": [4.76, 6.61, 2.02], "O57": [3.22, 8.94, 2.57], "O58": [7.09, 2.25, 4.18], "O59": [9.94, 8.42, 3.5], "O60": [6.85, 1.24, 7.35], "O61": [3.83, 0.55, 2.27], "O62": [10.58, 2.77, 7.88], "O63": [7.37, 6.58, 0.84], "Sn64": [2.48, 10.59, 3.38], "Sn65": [10.82, 4.52, 8.84], "Sn66": [9.68, 7.17, 7.73], "Sn67": [8.8, 1.93, 7.72], "Sn68": [8.12, 4.8, 10.51], "Sn69": [9.74, 9.96, 5.19], "Sn70": [7.51, 10.16, 7.87], "Sn71": [2.51, 0.41, 9.1], "Sn72": [6.2, 2.79, 5.97], "Sn73": [8.1, 1.92, 0.8], "Sn74": [10.1, 9.98, 1.9], "Sn75": [10.3, 4.42, 2.87], "Sn76": [1.59, 5.22, 5.44], "Sn77": [5.09, 10.94, 0.46], "Sn78": [5.5, 1.13, 3.38], "Sn79": [1.82, 8.97, 6.3], "Sn80": [7.45, 8.41, 10.55], "Sn81": [4.7, 6.2, 0.04], "Sn82": [5.17, 8.38, 2.98], "Sn83": [8.53, 7.08, 2.59], "Sn84": [4.56, 5.96, 5.49], "Zn85": [5.11, 9.93, 5.66], "Zn86": [2.45, 8.61, 0.64], "Zn87": [6.69, 4.13, 3.25], "Zn88": [0.41, 2.14, 5.58], "Zn89": [4.82, 8.05, 8.12], "Zn90": [9.0, 1.83, 4.1], "Zn91": [2.35, 6.45, 8.49], "Zn92": [0.93, 7.38, 3.45], "Zn93": [10.67, 10.22, 9.44], "Zn94": [3.22, 3.55, 7.62], "Zn95": [0.45, 1.55, 1.29], "Zn96": [11.11, 7.16, 0.51], "Zn97": [2.97, 1.35, 5.91], "Zn98": [5.0, 3.22, 0.96], "Zn99": [6.78, 5.19, 7.82], "Zn100": [5.9, 2.32, 8.89], "Zn101": [7.08, 7.7, 5.61], "Zn102": [2.95, 5.79, 2.3], "Zn103": [2.87, 3.06, 3.32], "Zn104": [9.0, 4.88, 5.54], "Zn105": [2.08, 3.57, 0.09], "Li106": [3.14, 8.37, 5.25]}}, "gap_in_hse06_ev": 2.4, "gap_in_r2scan_ev": 1.2, "levels": [{"charges": "+1/0", "above_valence_edge_in_hse06_ev": null, "below_conduction_edge_in_hse06_ev": null, "notes_on_hse06": ["Here there is no value, as a carrier is spread over the cell at charge 0."]}], "states_in_hse06": [{"charge": "+1", "unpaired_electrons": 0, "lowest_of_the_charges_tried_at_fermi_levels": "throughout the gap", "formation_energy_in_r2scan_ev": -3.26, "correction_included_in_hse06_ev": 0.16, "bonds_of_the_added_Li": "O at 1.82, O at 1.82, O at 1.84, O at 2.39, Zn at 2.56 Å", "unpaired_electrons_tried_in_either_method": [0], "starts": {"HSE06": 1, "r²SCAN": 6}, "largest_force_ev_per_angstrom": 0.043, "relaxed_positions_of_atoms_that_moved_over_0.15_angstrom": {"O3": [3.22, 6.98, 10.14], "O6": [10.05, 6.09, 1.7], "O15": [1.67, 7.05, 1.89], "O20": [0.31, 5.33, 3.97], "O51": [4.51, 7.66, 4.68], "Zn85": [5.15, 10.22, 5.68], "Zn92": [0.59, 7.18, 3.49], "Li106": [2.89, 7.68, 3.84]}}, {"charge": "0", "unpaired_electrons": 1, "carriers": "some spread over the cell", "bonds_of_the_added_Li": "O at 1.81, O at 1.82, O at 1.84, O at 2.38, Zn at 2.57 Å", "atoms_with_most_spin": [{"atom": "Sn73", "spin": 0.03, "from_the_added_atom_angstrom": 8.0, "bonds": "O at 1.99, O at 2.03, O at 2.05, O at 2.05, O at 2.12 Å"}], "unpaired_electrons_tried_in_either_method": [1], "starts": {"HSE06": 3, "r²SCAN": 18}, "largest_force_ev_per_angstrom": 0.008, "relaxed_positions_of_atoms_that_moved_over_0.15_angstrom": {"O3": [3.21, 6.98, 10.16], "O6": [10.05, 6.08, 1.7], "O15": [1.67, 7.05, 1.9], "O20": [0.31, 5.33, 3.97], "O51": [4.51, 7.67, 4.69], "Zn85": [5.15, 10.22, 5.68], "Zn92": [0.59, 7.18, 3.5], "Li106": [2.89, 7.69, 3.85]}}]}